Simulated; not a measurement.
{"formula": "BaLaAgTe2S", "space_group": "Cmcm", "property": "lattice thermal conductivity", "of": {"temperature_K": 300}, "method": {"name": "the phonons' Boltzmann equation with three-phonon, four-phonon and isotope scattering, and wave-like tunnelling between branches, on forces from r²SCAN+rVV10", "program": "The DFT code, phono3py 4.13 and FourPhonon 1.3, with our own scripts for the force constants", "known_error": "In our test of r²SCAN near 300 K on 44 crystals that are bonded in three dimensions, it lay typically 13% above single crystals' measured values and 50% above polycrystals', and one in ten was off by a factor of 2."}, "notes": ["The crystal is taken as perfectly ordered, and any mixing of its elements on one kind of site, as in a solid solution, would usually lower the conductivity, and greatly if their masses differ widely.", "The conductivity is a mean over directions, for the perfect lattice as it is at 0 K, whether or not that survives to this temperature.", "The force constants were fitted to the forces in 118 randomly displaced supercells, with Born charges found by perturbation theory with r²SCAN.", "The strongest bonds set the cubic forces' share, which says little of a loosely held atom.", "The carriers' medians are weighted by the heat that each mode carries, and that of the free path needn't be the product of the other two. These medians follow whichever modes still carry the heat, so more scattering can raise them.", "Branches are counted from the lowest at each wavevector.", "The phonons' mesh has 750 wavevectors, and a listed mode's share of the heat is that of all its equivalent wavevectors together. The modes nearest Γ also stand for the longer waves that the mesh misses, so their shares, and those of the lowest frequencies, depend on the mesh.", "Tunnelling between branches is in the conductivity, and is left out of the shares of the heat and of the medians.", "Wavevectors q are in the reciprocal axes of the conventional cell.", "The values leave out spin–orbit coupling.", "The remaining notes are on the crystal's structure and ground state.", "r²SCAN+rVV10 puts Cu's and Ag's filled d levels too high, so such a compound's gap is typically 0.6 to 1.1 eV too narrow, and can close.", "With spin–orbit coupling a gap in r²SCAN+rVV10 is usually too narrow, so it needn't be nearer the real one than the gap without."], "structure": {"cell": {"a": 4.518, "b": 14.862, "c": 11.006}, "sites": [["Ag", "4c", 0, 0.4775, 0.25], ["Ba", "4c", 0, 0.7263, 0.25], ["La", "4a", 0, 0, 0], ["Te", "8f", 0, 0.3527, 0.0604], ["S", "4c", 0, 0.07, 0.25]], "relaxed_in": "r²SCAN+rVV10", "starting_structure": "a calculated one from the Open Quantum Materials Database"}, "values": {"conductivity_W_per_m_K": 2.0, "conductivity_by_axis_W_per_m_K": {"a": 2.3, "b": 1.5, "c": 2.0}, "isotopically_pure_conductivity_W_per_m_K": 2.0, "conductivity_in_100_nm_grains_W_per_m_K": 1.4, "conductivity_by_axis_within_one_100_nm_grain_W_per_m_K": {"a": 1.7, "b": 1.0, "c": 1.5}, "frequency_below_which_heat_is_carried_in_100_nm_grains_cm-1": {"50%": 42, "90%": 101}, "percent_of_heat_by_the_lowest_three_branches_in_100_nm_grains": 60, "lattice_thermal_diffusivity_mm2_per_s": 1.5, "isochoric_heat_capacity_MJ_per_m3_K": 1.31, "heat_carriers": {"median_free_path_nm": 28, "median_speed_km_per_s": 1.8, "median_lifetime_ps": 16, "percent_of_heat_capacity_that_carries_half_the_heat": 1.4}, "frequency_below_which_heat_is_carried_cm-1": {"50%": 36, "90%": 93}, "percent_of_heat_by_frequency_cm-1": {"0 to 20": 20, "20 to 40": 38, "40 to 60": 22, "60 to 80": 5, "80 to 100": 6, "100 to 120": 2, "120 to 140": 1, "over 140": 4}, "percent_of_heat_by_branch": {"1": 28, "2": 16, "3": 25, "4": 5, "5": 4, "6": 1, "7 to 36": 20}, "modes_that_carry_the_most_heat": [{"branch": 3, "at": "q = (0, 1/5, 0)", "equivalent_wavevectors": 2, "frequency_cm-1": 15, "speed_km_per_s": 3.2, "lifetime_ps": 120, "percent_of_heat": 3.1}, {"branch": 1, "at": "q = (1/15, 1/5, 0)", "equivalent_wavevectors": 4, "frequency_cm-1": 12, "speed_km_per_s": 1.8, "lifetime_ps": 190, "percent_of_heat": 2.8}, {"branch": 3, "at": "q = (0, 0, 1/5)", "equivalent_wavevectors": 2, "frequency_cm-1": 23, "speed_km_per_s": 3.6, "lifetime_ps": 48, "percent_of_heat": 2.2}, {"branch": 3, "at": "q = (1/15, 0, 0)", "equivalent_wavevectors": 2, "frequency_cm-1": 17, "speed_km_per_s": 3.5, "lifetime_ps": 65, "percent_of_heat": 2.2}, {"branch": 3, "at": "q = (1/15, 1/5, 1/5)", "equivalent_wavevectors": 8, "frequency_cm-1": 32, "speed_km_per_s": 3.3, "lifetime_ps": 18, "percent_of_heat": 1.9}, {"branch": 3, "at": "q = (0, 1/5, 1/5)", "equivalent_wavevectors": 4, "frequency_cm-1": 28, "speed_km_per_s": 3.5, "lifetime_ps": 26, "percent_of_heat": 1.7}, {"branch": 3, "at": "q = (1/15, 0, 1/5)", "equivalent_wavevectors": 4, "frequency_cm-1": 28, "speed_km_per_s": 3.4, "lifetime_ps": 25, "percent_of_heat": 1.6}, {"branch": 1, "at": "q = (1/15, 1/5, 1/5)", "equivalent_wavevectors": 8, "frequency_cm-1": 17, "speed_km_per_s": 1.9, "lifetime_ps": 40, "percent_of_heat": 1.4}], "heat_capacity_weighted_anharmonic_linewidth_percent_of_frequency": 2.4, "cubic_forces_at_classical_thermal_displacements_percent_of_harmonic": 21, "four_phonon_percent_of_heat_carrying_phonons_scattering": 10, "tunnelling_percent_of_conductivity": 5}, "ground_state": {"method": "r²SCAN+rVV10", "program": "dft", "energy_above_hull_meV_per_atom": 20, "magnetic_order": "none"}, "notes_on_the_results": {"notes": ["The conductivity would be 13% higher without four-phonon scattering, and 1% lower in the relaxation-time approximation.", "Our own correction for the longest sound waves, which phono3py's mesh samples poorly, gives 10% of the conductivity.", "The grains' walls are taken to scatter every phonon. The conductivity in grains includes 0.10 W/(m K) of tunnelling, which was calculated again with the walls' scattering added to the modes' widths. The values by axis within one grain include tunnelling.", "Tunnelling isn't calculated again for the mean values without four-phonon scattering and with one isotope of each element, but is held at 0.10 W/(m K).", "By the fitted force constants, the lowest optical mode at Γ is 50 cm⁻¹, moving the atoms mostly along a, with 68% of its kinetic energy on Te and 32% on La; and the lowest mode of the waves that double the cell, at q = (0, 0, 1/2), is 30 cm⁻¹, moving the atoms mostly along a, with 40% of its kinetic energy on Te, 20% on La, 20% on Ba and 16% on Ag. Under 40 cm⁻¹ the fit can be off by tens of cm⁻¹, and can hide a weak instability. A mode can be low because its atoms are heavy, so these shares needn't show which atom is held most loosely.", "A separate calculation of its harmonic spectrum, by frozen waves, found no imaginary mode at its own wavevectors."]}, "run_times": {"this_property": ["Drawing of randomly displaced supercells: 1 s on 4 vCPUs (Intel Xeon).", "r²SCAN+rVV10 single point, 122 runs: from 11 s (36 atoms, 8 k-points) to 72 s (60 atoms, 18 k-points) on 16 vCPUs, summing to 45 min.", "r²SCAN DFPT permittivity and Born charges with their ground state (12 atoms, 40 k-points, further k-points of its own for the field's response): 48 s on 16 vCPUs (AMD EPYC).", "phono3py and FourPhonon, phonon Boltzmann transport with three-phonon scattering and randomly sampled four-phonon processes, after a fit of force constants to given forces (12 atoms, 750 three-phonon q-points): 3.9 min on 16 vCPUs (AMD EPYC).", "Together these used 13 vCPU-hours."]}}